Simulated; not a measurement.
{"formula": "K2Zn(SeO4)2·6H2O", "space_group": "P2_1/c", "property": "a calculation that gave no result", "of": {"calculation": "Bader's analysis"}, "method": {"name": "Bader's analysis, for the crystal as relaxed in r²SCAN", "program": "dft"}, "notes": ["The remaining notes are on the crystal's structure and ground state.", "The gap in r²SCAN is typically 20 to 30% too narrow, by our tests."], "structure": {"cell": {"a": 6.278, "b": 12.307, "c": 9.134, "beta": 103.84}, "sites": [["K", "4e", 0.3407, 0.162, 0.6388], ["Zn", "2a", 0, 0, 0], ["H", "4e", 0.0049, 0.1884, 0.8592], ["H", "4e", 0.073, 0.5991, 0.7648], ["H", "4e", 0.0987, 0.123, 0.2517], ["H", "4e", 0.3175, 0.0833, 0.2132], ["H", "4e", 0.3342, 0.5558, 0.398], ["H", "4e", 0.3327, 0.6398, 0.5277], ["Se", "4e", 0.2761, 0.6333, 0.0856], ["O", "4e", 0.0325, 0.6741, 0.1038], ["O", "4e", 0.036, 0.1141, 0.8308], ["O", "4e", 0.1697, 0.1112, 0.1685], ["O", "4e", 0.254, 0.5679, 0.9261], ["O", "4e", 0.2936, 0.5647, 0.4948], ["O", "4e", 0.3908, 0.5517, 0.2256], ["O", "4e", 0.4392, 0.7391, 0.0904]], "relaxed_in": "r²SCAN", "starting_structure": "a measured one from the Crystallography Open Database"}, "ground_state": {"method": "r²SCAN", "program": "dft", "energy_above_hull_meV_per_atom": 0, "magnetic_order": "none"}, "notes_on_the_results": {"notes": ["The DFT code has no result, since this run didn't finish."]}, "run_times": {"this_calculation": ["r²SCAN single point with Bader charges, stopped by an error, 3 runs (62 atoms, 63 k-points): 11 to 13 min each on 16 vCPUs (AMD EPYC), summing to 36 min."]}}